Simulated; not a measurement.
{"formula": "CoAl", "space_group": "Pm-3m", "property": "relaxed structure and ground state", "method": {"name": "HSEsol", "program": "dft", "in_general": "The crystal is relaxed with density functional theory in a plane-wave PAW code, using HSEsol, a hybrid of PBEsol with a quarter of exact exchange at short range, with spin. DFT starts from a learned potential's guess (PET-MAD or PET-OMat) where that lies near the starting structure, and from the starting structure too where the guess goes far. A few collinear magnetic orders are tried wherever a moment survives, and the relaxation keeps the starting symmetry unless such an order lowers it. All this is at 0 K, for perfectly ordered crystals, without zero-point energy, spin–orbit coupling, a Hubbard U or long-range dispersion forces. Here r²SCAN relaxes each crystal first and searches its magnetic orders. HSEsol then relaxes it again on a coarser k-mesh, and its energy is corrected to the usual mesh by the change that r²SCAN shows between the two. In HSE06, where we tested it, that leaves an error of about 2 meV per atom in an insulator, and up to 20 in a metal. Where both functionals give a crystal no moments and a gap of over 0.15 eV, and r²SCAN shows that the coarser mesh displaces its structure, that is corrected in the same way.", "caveats": ["In a magnetic alloy or element, HSEsol has several states of the d orbitals, and one of lower symmetry may lie below this one. In our tests in HSE06 one did in four of eight such metals, by 0.04 to 0.21 eV per atom. Opposed spins can themselves lower the symmetry and reach such a state, so the difference between the two orders may be off by as much.", "The hcp Co that was compared keeps the crystal's symmetry. In our tests in HSE06, a state of its d orbitals with lower symmetry lay up to 0.11 eV per atom below that, though still above fcc Co.", "HSEsol keeps HSE06's screening length, which HSE06's authors chose partly by its agreement with 13 solids' measured band gaps."]}, "notes": ["In a magnetic alloy or element, HSEsol has several states of the d orbitals, and one of lower symmetry may lie below this one. In our tests in HSE06 one did in four of eight such metals, by 0.04 to 0.21 eV per atom. Opposed spins can themselves lower the symmetry and reach such a state, so the difference between the two orders may be off by as much.", "HSEsol began from r²SCAN's result, and ran on a coarser k-mesh. Its energy is corrected to the usual mesh by the change that r²SCAN shows between the two, which in a metal leaves it uncertain by 5 to 20 meV per atom.", "The hcp Co that was compared keeps the crystal's symmetry. In our tests in HSE06, a state of its d orbitals with lower symmetry lay up to 0.11 eV per atom below that, though still above fcc Co."], "structure": {"cell": {"a": 2.835}, "sites": [["Co", "1a", 0, 0, 0], ["Al", "1b", 0.5, 0.5, 0.5]], "relaxed_in": "HSEsol", "starting_structure": "a calculated one from the Open Quantum Materials Database", "before_relaxation": {"space_group": "Pm-3m", "cell": {"a": 2.82}, "sites": [["Co", "1a", 0, 0, 0], ["Al", "1b", 0.5, 0.5, 0.5]]}}, "values": {"volume_Å3_per_atom": 11.39, "density_g_per_cm3": 6.26, "formation_energy_eV_per_atom": -0.526, "band_gap_eV": 0.0, "magnetic_order": "antiferromagnetic", "net_spin_moment_μB_per_formula_unit": 0.0, "largest_atomic_spin_moment_μB": 1.14}, "notes_on_the_results": {"notes": ["Relaxed CoAl: space group Pm-3m, 2 atoms in the primitive cell, 11.39 Å³ per atom, 6.26 g/cm³", "Neighbours: Co has 8 Al at 2.46 Å and 6 Co at 2.83 Å. Al has 8 Co at 2.46 Å and 6 Al at 2.83 Å.", "Formation energy: −0.526 eV per atom, from ferromagnetic fcc Co (space group Fm-3m; HSEsol puts this form 172 meV per atom lower than hcp Co) and fcc Al (space group Fm-3m).", "Magnetism: antiferromagnetic, with no net moment. Spins are opposed in 2/3 of the Co–Co pairs at 2.83 Å and in 2/3 at 4.01 Å. The spins form alternating (110) layers, 2.0 Å apart. The moments within atomic spheres, whose radii are about 0.4 of each atom's shortest bond and so grow with it, are Co ±1.14 μB. r²SCAN searched the magnetic orders from six collinear starts, and its best with opposed spins was then relaxed in HSEsol, as were parallel spins. In HSEsol it lies 133 meV per Co below them, give or take 40 on these k-meshes. In r²SCAN itself, the best order with opposed spins lies 21 meV per Co below parallel spins.", "This order strains the crystal by up to 2.4%, which is averaged out in the structure above.", "r²SCAN had relaxed the crystal to 11.37 Å³ per atom.", "Band gap (HSEsol): none, so it is a metal."]}, "run_times": {"this_calculation": ["r²SCAN single point, 17 runs: from 3 s (2 atoms, 500 k-points, spin-polarised) to 10 s (4 atoms, 4,608 k-points, spin-polarised) on 4 vCPUs (AMD EPYC), summing to 1.7 min.", "r²SCAN single point (8 atoms, 864 k-points, spin-polarised, light settings): 6 s on 16 vCPUs (Intel Xeon).", "r²SCAN relaxation, 4 runs (spin-polarised): from 9 s (2 atoms, 4,000 k-points, 6 steps) to 13 s (2 atoms, 9,826 k-points, 4 steps) on 4 vCPUs (AMD EPYC), summing to 43 s.", "r²SCAN relaxation (4 atoms, 5,488 k-points, spin-polarised, 5 steps): 16 s on 16 vCPUs (Intel Xeon).", "HSEsol single point, 5 runs (spin-polarised): from 83 s (2 atoms, 2,048 k-points) to 4.8 min (4 atoms, 1,024 k-points) on 16 vCPUs, summing to 14 min.", "HSEsol relaxation, 2 runs (spin-polarised, 4 steps): 8.2 min (4 atoms, 1,024 k-points) and 8.4 min (2 atoms, 2,048 k-points) on 16 vCPUs.", "Together these used 8.3 vCPU-hours."]}}